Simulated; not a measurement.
{"formula": "LaPTe", "space_group": "P2_1/m", "property": "optical response and colour of a metal", "method": {"name": "r²SCAN+rVV10", "program": "dft", "known_error": "In our tests on 21 metals, its reflectance near 633 nm missed the measured one by 4 percentage points in the median, but by 19 to 28 in copper, TiN and AuAl₂, and in an earlier test by 38 in VN."}, "notes": ["The spectrum is that of independent particles, without local fields or spin–orbit coupling. The free electrons' damping isn't calculated, but taken as 0.1 eV. The transitions between bands are smeared by 0.1 eV, and their lifetimes, which would smooth peaks and dips, are left out.", "A reflectance is a flat surface's at normal incidence, and the colour is that of its mirror reflection in daylight. They and ε are means over polarisations. The film is free-standing and has that mean ε, and the sunlight is AM1.5G. The sphere is far smaller than the wavelength, and a value for a range is a mean over photon energy.", "r²SCAN+rVV10 misplaces the f levels of La, so the transitions from or to them are unreliable.", "The lowest plasmon is taken as the first energy at which ε₁ rises through zero with an ε₂ under 2, or under 5 if that zero is sharp. The strongest peak of energy loss can lie far higher. Over 8 eV ε₁ often grazes zero, so the plasmon can be many eV wide, and another zero could have counted. Its energy hasn't been tested against measurement."], "caution": "The crystal's structure or ground state is in some doubt; see the notes after the results.", "values": {"unscreened_plasma_energy_of_free_electrons_eV": 1.76, "least_unscreened_plasma_energy_over_polarisations_eV": 1.14, "polarisation_of_plasmon_and_onset": "in the direction in which the crystal conducts best", "lowest_plasmon_eV": 14.97, "interband_onset_eV": null, "reflectance_percent": {"450 nm": 37, "550 nm": 36, "633 nm": 33, "650 nm": 33}, "permittivity_at_633_nm": {"ε1": 11, "ε2": 6.1}, "interband_ε2": {"0.5 eV": 12, "0.75 eV": 12, "1 eV": 10, "1.25 eV": 8.6, "1.5 eV": 6.0, "2 eV": 6.3, "3 eV": 11, "5 eV": 11}, "colour_CIELAB": {"L*": 66, "a*": -1, "b*": -2, "C*": 2}, "sunlight_absorbed_by_an_opaque_piece_percent": 64, "daylight_through_a_10_nm_film_percent": 43, "width_of_hyperbolic_range_eV": 0.0, "absorption_of_a_small_sphere_in_water_um2_per_um3": {"400 to 700 nm": 8.0, "700 to 1350 nm": 5.2}, "mean_interband_ε2_from_800_to_2500_nm": 9.6}, "structure": {"cell": {"a": 4.405, "b": 4.069, "c": 9.192, "beta": 94.19}, "sites": [["La", "2e", 0.2157, 0.25, 0.2479], ["P", "2e", 0.645, 0.25, 0.014], ["Te", "2e", 0.2623, 0.25, 0.627]], "relaxed_in": "r²SCAN+rVV10", "starting_structure": "a calculated one from the Alexandria database"}, "ground_state": {"method": "r²SCAN+rVV10", "program": "dft", "energy_above_hull_meV_per_atom": 83, "magnetic_order": "none"}, "notes_on_the_results": {"notes": ["The free electrons' plasma energy is 1.76 eV (2.3 along b, 1.7 at 38° from c and 1.1 at 34° from a). The plasmon is given for light polarised in the direction in which the crystal conducts best. That polarisation's ε₁ first rises through zero at 0.55 eV, but with an ε₂ of 16 that is too damped to count as a plasmon. The lowest zero that is sharp, or has little loss, is the plasmon at 14.97 eV.", "Up to 8 eV, the mean ε₂ of the transitions between bands has a local peak of 14 at 3.9 eV. For light polarised in the direction in which the crystal conducts best, the ε₂ of the transitions between bands is already over 1 at 0.3 eV, the lowest energy that is looked at, so no onset is given. A clear window, in which it stays under 1 just above the plasmon, is looked for only where the plasmon lies under 5 eV.", "At 633 nm, depending on the polarisation, the reflectance runs from 30 to 36%, a contrast of 6 points.", "The absorption of a small sphere of it in water has no strong, clear peak between 0.5 and 5 eV, but rises to 42 μm² per μm³ by 5 eV. The sphere's plasmon needs ε₁ near −3.5 and a small ε₂.", "From 4.88 eV to 5.59 eV, ε₁ is negative for one polarisation and positive for another, and that is the widest of several such stretches. But to count as hyperbolic it has to be larger in size than ε₂ in both, and no such range is 0.05 eV wide. Within that stretch it comes nearest at 5.35 eV, where ε is −1.3 + 10i along b and 1.4 + 11i at 21° from c.", "The remaining notes are on the crystal's structure and ground state.", "Another structure of this formula, one built by analogy with a form of LaPS, in space group Pnma, lies 68 meV per atom below the crystal."]}, "run_times": {"this_property": ["r²SCAN+rVV10 single point with independent-particle optics (6 atoms, 384 k-points, 192-point k-mesh for the optics, 103 bands, k·p interpolation between the k-points): 86 s on 4 vCPUs (Intel Xeon)."]}}